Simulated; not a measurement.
{"formula": "SrZnSbI", "space_group": "R-3m", "property": "effective masses", "method": {"name": "r²SCAN+rVV10 without spin–orbit coupling or phonons, as the bare bands' conductivity masses, averaged over each edge's carriers at 300 K", "program": "The DFT code and BoltzTraP2 26.3.1"}, "notes": ["A carrier's mass is the harmonic mean over directions.", "The distance to the next band is the least at one k-point, among the states within 0.1 eV of the edge.", "Spin–orbit coupling on its heavy atoms can change the masses markedly.", "Spin–orbit coupling splits a degenerate valence top, and can make the holes' density-of-states mass lighter.", "Values are capped at 50 mₑ. A heavier mass is only rough, and the interpolation's noise can make it far too light.", "Coordinates of k are in the reciprocal axes of the conventional cell.", "The remaining notes are on the crystal's structure and ground state.", "With spin–orbit coupling a gap in r²SCAN+rVV10 is usually too narrow, so it needn't be nearer the real one than the gap without."], "caution": "Some of these results are doubtful; see the notes after them.", "structure": {"cell": {"a": 4.534, "c": 44.695}, "sites": [["Sr", "6c", 0, 0, 0.0857], ["Zn", "6c", 0, 0, 0.3104], ["Sb", "6c", 0, 0, 0.3725], ["I", "6c", 0, 0, 0.2049]], "relaxed_in": "r²SCAN+rVV10", "starting_structure": "a calculated one from the Alexandria database"}, "values": {"electron_mass_mₑ": 0.096, "electron_masses_by_direction_mₑ": {"in the ab plane": 0.064, "along c": "over 50"}, "electron_density_of_states_mass_mₑ": 0.31, "effective_density_of_conduction_states_at_300_K_per_cm3": 4.3e+18, "conduction_bottom_at": "zone-boundary point k = (0, 0, 1.5)", "distance_to_the_next_conduction_band_eV": 1.71, "hole_mass_mₑ": 0.61, "hole_masses_by_direction_mₑ": {"in the ab plane": 0.41, "along c": "over 50"}, "hole_density_of_states_mass_mₑ": 1.6, "effective_density_of_valence_states_at_300_K_per_cm3": 4.9e+19, "valence_top_at": "Γ", "distance_to_the_next_valence_band_eV": 0.0}, "ground_state": {"method": "r²SCAN+rVV10", "program": "dft", "energy_above_hull_meV_per_atom": 17, "magnetic_order": "none"}, "notes_on_the_results": {"notes": ["The conduction band comes within 0.02 eV of its bottom at Γ too.", "Electrons, whose edge lies at the zone-boundary point k = (0, 0, 1.5): 0.064 mₑ in the ab plane and 1500 along c, with a harmonic mean of 0.096. Their band comes within 0.02 eV of that edge at Γ, where the gap counts as direct. Their density-of-states mass, with all bands and valleys, is 0.31 mₑ. At the edge's own wavevector, the next band lies 1.81 eV higher. Among the states within 0.1 eV of the edge, that vertical distance falls to about 1.71 eV.", "Holes, whose edge lies at Γ: 0.41 mₑ in the ab plane and 87 along c, with a harmonic mean of 0.61. Their density-of-states mass, with all bands and valleys, is 1.57 mₑ. Two bands meet at the edge, to within 5 meV.", "Spin–orbit coupling may invert these bands, which would make these masses false.", "The gap of these bands, 0.22 eV, is well under HSE06's with spin–orbit coupling, 0.38, so a light band's mass is probably too light.", "The remaining notes are on the crystal's structure and ground state.", "In r²SCAN+rVV10, a gap as narrow as this crystal's is often half the real one, or less."], "on_the_method": {"known_error": "These bands' gap is far from HSE06's, which our tests don't cover, and a light band's mass can then be off by a factor of two or more."}}, "run_times": {"this_property": ["r²SCAN+rVV10 single point with band energies (8 atoms, 100 k-points, bands at 30 k-points): 17 s on 4 vCPUs (Intel Xeon).", "r²SCAN+rVV10 single point with band energies, 5 runs (8 atoms, 100 k-points): from 8 s (bands at 149 k-points) to 28 s (bands at 320 k-points) on 16 vCPUs, summing to 78 s.", "BoltzTraP2, band interpolation and Boltzmann transport (8 atoms, 4 bands, 355 irreducible k-points): 10 s on 4 vCPUs (Intel Xeon).", "Together these used 23 vCPU-minutes."]}}